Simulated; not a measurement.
{"title": "The residual resistivity of Rh (fcc) with Ge on sites of Rh, 5.8 for each 100 of all its sites", "composition, at.%": {"Rh": 94.2, "Ge": 5.8}, "the perfect crystal": "Rh (fcc), Fm-3m (225)", "series": ["The residual resistivity of Rh (fcc) with Ge on sites of Rh", "The residual resistivity of Rh (fcc) with defects, about 6 for each 100 of all the crystal's sites", "The residual resistivity of metals with Ge on sites of the host, about 6 for each 100 of all the crystal's sites"], "method": "The Kubo–Greenwood formula, summed by our own script on the levels and velocities of plane-wave PAW DFT in VASP 6.6.1, in r²SCAN, PBEsol and LDA, all on structures that PBEsol relaxed at 400 eV on 2×2×2 k-points. Each method has one self-consistent run on each cell, on 8 other inequivalent k-points, at 400 eV, with a Gaussian smearing of 0.1 eV and the PBE PAW datasets Ge and Rh. The runs have no spin, and no moments were tried. A periodic cell conducts perfectly by itself, so each one's conductivity, as a mean over directions, was summed with an added scattering rate η of 0.1 to 0.5 eV (a Lorentzian's half width), and fitted to 1/(ρ + aη) + cη. The result is the cells' mean ρ, and the extrapolation is our own. The atoms are at rest, so it leaves out phonons, as well as grain boundaries, surfaces, spin–orbit coupling and localisation beyond the cell.", "structures found by": "Three supercells of different shapes each had 208 Rh sites. In each, 12 random Rh atoms were replaced by Ge. Each cell was shaken and relaxed on the learned potential PET-MAD, and PBEsol then relaxed its atoms and its cell. The disorder is frozen in, and wasn't annealed. We didn't calculate whether the crystal would hold so much, or would hold it in this form, so a real film may instead have other defects, clusters or a second phase.", "our tests": "We compared about 680 of our results with about 3 defects for each 100 sites, in PBEsol, with the dilute limit by another method and program, which they needn't match exactly. In hosts with ample carriers, about 530 defects with no spin gave a median of 0.99 times that limit, with four fifths between 0.78 and 1.22 times, and all between 0.3 and 2.5. Another 70 weak scatterers, whose limit is under 5 µΩ·cm, gave 0.8 to 2.3 times, and 34 that were run with spin 0.2 to 1.9. In semimetals and other hosts with few carriers, 46 gave 0.1 to 3.3 times. That leaves out the cases that we call unresolved and ten whose guests lay in another place, and no larger amount was compared. The functionals share these errors, so their spread is no bound on them.", "lab check": "This method narrowly passed its lab check on crystals. r²SCAN (or PBEsol, for three with moments) was off by a factor of 1.32 on average, where our limit for passing is 1.35, against the measured residual resistivities of 21 crystals with 2 to 26% of vacancies or solutes. It gave 0.6 to 1.3 times the measured value, but 3.5 times for one nitride whose perfect crystal is unstable. It put in the right order all ten pairs that differ only in amount, and whose measured values differ by over 20%. None had interstitials or exchanged atoms, and none was of NiAl, TiN, Ru, Mo, Rh or Ir.", "results": {"r²SCAN": {"the residual resistivity, in µΩ·cm": 21.0, "the same from each cell alone, µΩ·cm": [20.7, 20.4, 22.0], "the same from η of 0.2 to 0.6 eV, µΩ·cm": 21.5, "the same for the perfect crystal, which should give zero, µΩ·cm": 0.3, "states at the Fermi level, per eV and atom": 1.1, "the perfect crystal's states there": 1.1}, "PBEsol": {"the residual resistivity, in µΩ·cm": 21.2, "the same from each cell alone, µΩ·cm": [20.8, 20.7, 22.1], "the same from η of 0.2 to 0.6 eV, µΩ·cm": 21.6, "the same for the perfect crystal, which should give zero, µΩ·cm": 0.3, "states at the Fermi level, per eV and atom": 1.2, "the perfect crystal's states there": 1.2}, "LDA": {"the residual resistivity, in µΩ·cm": 21.1, "the same from each cell alone, µΩ·cm": [20.7, 20.7, 22.0], "the same from η of 0.2 to 0.6 eV, µΩ·cm": 21.6, "the same for the perfect crystal, which should give zero, µΩ·cm": 0.3, "states at the Fermi level, per eV and atom": 1.2, "the perfect crystal's states there": 1.2}}, "the methods' range, as % of their mean": 1, "the resistivity over the number of defects for each 100 of all the sites, µΩ·cm": {"r²SCAN": 3.6, "PBEsol": 3.7, "LDA": 3.7}, "each element's rough share of the states at the Fermi level within the atoms' spheres, in r²SCAN, %": {"Rh": 100, "Ge": 0}, "the relaxed cells, in PBEsol": {"density, g/cm³": 12.4, "the perfect crystal's density, g/cm³": 12.7, "swelling over the perfect crystal with as many sites, % by volume (unsure by 0.5 points or more)": 0.3, "the largest principal strain of any cell against the perfect crystal, at equal volumes, % (unsure by up to 2 points)": 0.2, "rms move of the atoms from their sites, Å": 0.03, "shortest and typical distance from an atom of the first element to the nearest of the second, Å": {"Ge–Ge": [2.92, 3.48], "Ge–Rh": [2.54, 2.62], "Rh–Rh": [2.62, 2.66]}}, "the first cell": {"vectors, Å": [[3.782, -9.445, 9.462], [3.762, -7.547, -11.338], [13.23, 5.675, 0.011]], "atoms, Å": [["Ge", 17.0, -11.32, -1.86], ["Ge", 9.45, -7.57, -5.66], ["Ge", 11.25, -11.22, -0.12], ["Ge", 15.11, -7.55, 0.01], ["Ge", 13.37, -11.22, 1.99], ["Ge", 7.46, -3.9, -7.45], ["Ge", 5.64, -9.43, -3.77], ["Ge", 15.12, 0.0, -3.77], ["Ge", 15.11, 0.01, 0.02], ["Ge", 7.56, -1.88, -1.88], ["Ge", 7.48, -3.77, 3.7], ["Ge", 9.54, -3.77, 5.78], ["Rh", 16.98, -3.77, -9.43], ["Rh", 16.99, -5.67, -7.55], ["Rh", 17.01, -7.53, -5.66], ["Rh", 15.13, -11.33, -3.74], ["Rh", 17.0, -9.42, -3.77], ["Rh", 18.89, -7.55, -3.76], ["Rh", 15.09, -13.23, -1.85], ["Rh", 18.88, -9.43, -1.87], ["Rh", 11.31, -5.64, -9.43], ["Rh", 13.21, -3.77, -9.43], ["Rh", 15.11, -1.88, -9.43], ["Rh", 9.42, -9.43, -7.57], ["Rh", 11.33, -7.57, -7.55], ["Rh", 13.21, -5.67, -7.55], ["Rh", 15.1, -3.78, -7.56], ["Rh", 9.42, -11.33, -5.65], ["Rh", 11.36, -9.5, -5.69], ["Rh", 13.22, -7.56, -5.67], ["Rh", 15.11, -5.65, -5.65], ["Rh", 17.0, -3.77, -5.66], ["Rh", 9.44, -13.22, -3.77], ["Rh", 11.33, -11.33, -3.75], ["Rh", 13.23, -9.42, -3.75], ["Rh", 15.1, -7.55, -3.77], ["Rh", 17.0, -5.65, -3.76], ["Rh", 9.42, -15.1, -1.88], ["Rh", 11.32, -13.23, -1.88], ["Rh", 13.22, -11.32, -1.88], ["Rh", 15.11, -9.43, -1.88], ["Rh", 17.0, -7.55, -1.87], ["Rh", 15.12, -11.31, 0.01], ["Rh", 17.01, -9.42, 0.03], ["Rh", 18.9, -7.55, 0.03], ["Rh", 5.64, -7.55, -9.46], ["Rh", 7.53, -5.67, -9.45], ["Rh", 9.24, -3.57, -9.25], ["Rh", 5.66, -9.44, -7.56], ["Rh", 7.54, -7.53, -7.55], ["Rh", 9.45, -5.67, -7.55], ["Rh", 11.33, -3.78, -7.56], ["Rh", 13.21, -1.87, -7.54], ["Rh", 15.11, 0.01, -7.54], ["Rh", 5.66, -11.34, -5.67], ["Rh", 7.54, -9.45, -5.67], ["Rh", 11.33, -5.66, -5.66], ["Rh", 13.23, -3.77, -5.66], ["Rh", 15.1, -1.89, -5.66], ["Rh", 7.53, -11.31, -3.78], ["Rh", 9.43, -9.43, -3.79], ["Rh", 11.31, -7.54, -3.81], ["Rh", 13.22, -5.66, -3.77], ["Rh", 15.11, -3.77, -3.77], ["Rh", 7.54, -13.22, -1.88], ["Rh", 9.41, -11.33, -1.89], ["Rh", 11.32, -9.41, -1.91], ["Rh", 13.23, -7.52, -1.88], ["Rh", 15.12, -5.65, -1.88], ["Rh", 17.0, -3.77, -1.86], ["Rh", 7.54, -15.12, 0.01], ["Rh", 9.43, -13.22, 0.01], ["Rh", 13.24, -9.41, 0.01], ["Rh", 17.01, -5.65, 0.02], ["Rh", 15.14, -9.39, 1.92], ["Rh", 17.03, -7.52, 1.93], ["Rh", 3.76, -7.56, -7.54], ["Rh", 5.64, -5.68, -7.57], ["Rh", 5.65, -7.57, -5.67], ["Rh", 7.54, -5.7, -5.63], ["Rh", 9.44, -3.78, -5.66], ["Rh", 11.36, -1.88, -5.64], ["Rh", 13.23, 0.02, -5.65], ["Rh", 7.53, -7.56, -3.75], ["Rh", 9.44, -5.65, -3.77], ["Rh", 11.34, -3.78, -3.76], ["Rh", 13.24, -1.88, -3.75], ["Rh", 5.67, -11.33, -1.88], ["Rh", 7.55, -9.43, -1.88], ["Rh", 9.44, -7.54, -1.89], ["Rh", 11.35, -5.68, -1.89], ["Rh", 13.21, -3.77, -1.87], ["Rh", 15.11, -1.89, -1.87], ["Rh", 7.56, -11.32, 0.01], ["Rh", 9.43, -9.41, 0.01], ["Rh", 11.34, -7.55, 0.02], ["Rh", 13.22, -5.66, 0.02], ["Rh", 15.1, -3.77, 0.03], ["Rh", 7.56, -13.22, 1.9], ["Rh", 9.48, -11.36, 1.88], ["Rh", 11.37, -9.48, 1.88], ["Rh", 13.22, -7.55, 1.91], ["Rh", 15.12, -5.66, 1.91], ["Rh", 17.01, -3.77, 1.91], ["Rh", 13.23, -9.4, 3.83], ["Rh", 15.12, -7.53, 3.8], ["Rh", 17.01, -5.66, 3.8], ["Rh", 3.77, -5.67, -5.67], ["Rh", 5.63, -3.77, -5.64], ["Rh", 7.58, -1.9, -5.69], ["Rh", 3.76, -7.55, -3.77], ["Rh", 5.66, -5.66, -3.78], ["Rh", 7.55, -3.77, -3.78], ["Rh", 9.45, -1.89, -3.78], ["Rh", 11.33, 0.02, -3.77], ["Rh", 13.23, 1.9, -3.77], ["Rh", 5.65, -7.55, -1.87], ["Rh", 7.54, -5.66, -1.88], ["Rh", 9.45, -3.77, -1.88], ["Rh", 11.34, -1.88, -1.89], ["Rh", 13.21, 0.01, -1.87], ["Rh", 5.68, -9.45, 0.02], ["Rh", 7.54, -7.55, 0.0], ["Rh", 9.45, -5.66, 0.01], ["Rh", 11.33, -3.77, 0.01], ["Rh", 13.22, -1.88, 0.01], ["Rh", 5.68, -11.32, 1.9], ["Rh", 7.56, -9.43, 1.91], ["Rh", 9.45, -7.55, 1.91], ["Rh", 11.33, -5.66, 1.92], ["Rh", 13.23, -3.77, 1.9], ["Rh", 15.12, -1.88, 1.91], ["Rh", 7.57, -11.32, 3.79], ["Rh", 9.46, -9.45, 3.78], ["Rh", 11.33, -7.54, 3.8], ["Rh", 13.23, -5.66, 3.8], ["Rh", 15.12, -3.77, 3.81], ["Rh", 13.24, -7.55, 5.69], ["Rh", 15.11, -5.64, 5.7], ["Rh", 17.02, -3.77, 5.68], ["Rh", 1.89, -3.77, -5.66], ["Rh", 3.76, -3.78, -3.77], ["Rh", 5.66, -1.87, -3.76], ["Rh", 7.55, 0.01, -3.77], ["Rh", 3.76, -5.67, -1.88], ["Rh", 5.65, -3.78, -1.88], ["Rh", 9.46, 0.02, -1.88], ["Rh", 11.35, 1.91, -1.87], ["Rh", 13.22, 3.78, -1.88], ["Rh", 3.78, -7.56, 0.0], ["Rh", 5.67, -5.66, 0.02], ["Rh", 7.56, -3.77, 0.01], ["Rh", 9.46, -1.89, 0.0], ["Rh", 11.33, 0.01, 0.02], ["Rh", 13.24, 1.89, 0.01], ["Rh", 5.67, -7.56, 1.91], ["Rh", 7.56, -5.68, 1.89], ["Rh", 9.45, -3.77, 1.89], ["Rh", 11.34, -1.88, 1.91], ["Rh", 13.23, 0.0, 1.9], ["Rh", 5.67, -9.44, 3.79], ["Rh", 7.57, -7.54, 3.79], ["Rh", 9.42, -5.62, 3.82], ["Rh", 11.35, -3.77, 3.79], ["Rh", 13.22, -1.88, 3.79], ["Rh", 15.13, 0.0, 3.78], ["Rh", 5.68, -11.32, 5.67], ["Rh", 7.56, -9.42, 5.68], ["Rh", 9.45, -7.54, 5.67], ["Rh", 11.35, -5.67, 5.69], ["Rh", 13.23, -3.77, 5.69], ["Rh", 15.12, -1.88, 5.67], ["Rh", 11.34, -7.56, 7.58], ["Rh", 13.23, -5.67, 7.58], ["Rh", 15.12, -3.76, 7.58], ["Rh", 1.89, -3.76, -1.89], ["Rh", 3.78, -1.88, -1.89], ["Rh", 5.65, 0.03, -1.88], ["Rh", 3.76, -3.78, -0.01], ["Rh", 5.67, -1.88, -0.01], ["Rh", 7.55, 0.01, 0.0], ["Rh", 9.45, 1.9, 0.01], ["Rh", 11.33, 3.8, 0.01], ["Rh", 3.78, -5.67, 1.89], ["Rh", 5.65, -3.79, 1.86], ["Rh", 7.56, -1.88, 1.88], ["Rh", 9.46, 0.01, 1.88], ["Rh", 11.34, 1.9, 1.9], ["Rh", 3.77, -7.56, 3.78], ["Rh", 5.66, -5.67, 3.79], ["Rh", 9.45, -1.9, 3.78], ["Rh", 11.33, 0.01, 3.8], ["Rh", 5.66, -7.55, 5.68], ["Rh", 7.56, -5.64, 5.67], ["Rh", 11.35, -1.88, 5.69], ["Rh", 5.67, -9.45, 7.57], ["Rh", 7.54, -7.54, 7.57], ["Rh", 9.46, -5.69, 7.59], ["Rh", 1.89, -1.88, 0.0], ["Rh", 3.78, 0.01, 0.0], ["Rh", 5.66, 1.91, 0.04], ["Rh", 1.89, -3.77, 1.9], ["Rh", 3.77, -1.88, 1.9], ["Rh", 5.67, 0.01, 1.89], ["Rh", 3.78, -3.78, 3.78], ["Rh", 3.78, -5.68, 5.68], ["Rh", 3.78, -7.56, 7.57], ["Rh", 0.0, 0.0, -0.01]]}, "run_times": ["relaxations with the learned potential PET-MAD, and not DFT, 4 runs (208 atoms): 37 to 45 s each on 4 vCPUs (AMD EPYC).", "PBEsol relaxation, in VASP, 4 runs (208 atoms): 1,520 to 4,912 s each on 32 vCPUs (AMD EPYC, Intel Xeon).", "r²SCAN single point with optical matrix elements, in VASP, 6 runs (208 atoms): 2,583 to 6,641 s each on 32 vCPUs (AMD EPYC, Intel Xeon).", "PBEsol single point with optical matrix elements, in VASP, 6 runs (208 atoms): 1,540 to 4,472 s each on 32 vCPUs (AMD EPYC, Intel Xeon).", "LDA single point with optical matrix elements, in VASP, 6 runs (208 atoms): 1,987 to 4,835 s each on 32 vCPUs (AMD EPYC, Intel Xeon)."]}